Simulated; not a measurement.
{"formula": "AgC2N3", "space_group": "P3_121", "property": "orbital make-up of the electronic states", "method": {"name": "r²SCAN+rVV10, with Löwdin's projections of the states", "program": "our DFT code", "known_error": "In our tests on 61 crystals, our DFT code and VASP agreed within 0.05 eV on a centre and 1 point on a share nine times in ten, but another choice of orbitals often changes a share by 10 to 60% of itself, and typically moves a centre by 0.1 eV, or by 0.3 for an early metal's d and 0.7 for a metal's p."}, "notes": ["Our DFT code projects the states on free atoms' orbitals, made orthogonal by Löwdin's method, and our own script averages over energy, so counts and shares are approximate.", "A shell's centre is the mean energy of the middle 80% of its filled states, over all its element's atoms, and its marks are the means around their 10% and 90% points. Its count includes its share of the bonds, so a formally empty shell has one too.", "Energies are from the valence-band top, and states are counted down to −12 eV. A shell may have gaps between its marks, so its centre is a mean and needn't be a level. Weight in a distant band can pull a mark far out, and the centre too.", "The shares of the highest filled and the lowest empty state are means over any states that are degenerate with them. Those within 0.3 eV can differ, since a flatter band nearby can outweigh that state.", "The remaining notes are on the crystal's structure and ground state.", "The gap in r²SCAN+rVV10 is typically 20 to 30% too narrow, by our tests."], "caution": "Some of these results are doubtful; see the notes after them.", "values": {"filled_shells": {"Ag 4d": {"electrons_per_atom": 9.8, "centre_eV": -2.15, "lower_mark_eV": -4.3, "upper_mark_eV": -0.6}, "C 2p": {"electrons_per_atom": 2.1, "centre_eV": -5.03, "lower_mark_eV": -10.2, "upper_mark_eV": -2.0}, "N 2p": {"electrons_per_atom": 3.9, "centre_eV": -4.03, "lower_mark_eV": -9.0, "upper_mark_eV": -0.5}}, "shares_within_0.3_eV_of_the_valence_band_top_percent": {"N 2p": 50, "Ag 4d": 38, "C 2p": 2, "the rest": 11}, "shares_within_0.3_eV_of_the_conduction_band_bottom_percent": {"C 2p": 33, "N 2p": 25, "Ag 4d": 1, "the rest": 41}, "shares_of_the_highest_filled_state_percent": {"Ag 4d": 55, "N 2p": 28, "C 2p": 1, "the rest": 17}, "shares_of_the_lowest_empty_state_percent": {"C 2p": 33, "N 2p": 25, "the rest": 42}}, "structure": {"cell": {"a": 3.415, "c": 23.801}, "sites": [["Ag", "3a", 0.3314, 0, "1/3"], ["C", "6c", 0.0746, 0.4921, 0.214], ["N", "3b", 0.2867, 0, "5/6"], ["N", "6c", 0.1433, 0.6336, 0.2598]], "relaxed_in": "r²SCAN+rVV10", "starting_structure": "a calculated one from the Materials Project"}, "ground_state": {"method": "r²SCAN+rVV10", "program": "our DFT code", "energy_above_hull_meV_per_atom": 411, "magnetic_order": "none"}, "notes_on_the_results": {"notes": ["What a shell has below the lowest energy that is counted, as in the 2s bands of N, O and F, is left out, so its count can be short. That limit may run through a band here, so the marks and centres of C 2p may depend on it.", "The rest of the states lies in shells that aren't named, such as most elements' outer s, or in no orbital, as between the atoms. At the conduction-band bottom it is so large that the named shells are a poor description. Most metals' empty p shells aren't projected on, so their neighbours' counts and shares take in part of that weight."]}, "run_times": {"this_property": ["Our DFT code, r²SCAN+rVV10 single point with density of states (18 atoms, 243 k-points, 1,083-point k-mesh for the density of states): 21 s on 16 vCPUs (AMD EPYC)."]}}